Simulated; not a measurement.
{"formula": "Rh2IrGa3", "space_group": "P4/mmm", "property": "surface energy and work function", "of": {"face": "(0 0 1)", "termination": "half a plane of Ga, with Rh at 1.50 Å, Ga at 2.99 Å and Ir at 4.52 Å beneath it as cut"}, "method": {"name": "r²SCAN on a slab", "program": "dft", "known_error": "In our r²SCAN tests, work functions were 0.2 eV too low on average and up to 0.7 (37 faces of 16 crystals), and five elements' mean surface energies within 21% of measurement; compounds' are untested."}, "notes": ["The surface stress is rough: in our test on one face of a metal, it went from 0.8 to 1.9 N/m with the mesh and the thickness.", "The cut leaves half of one plane on each side, and a face that ends in a whole plane can have very different values.", "The slab is bare and stoichiometric. A learned potential (PET-OMat) chose its cut and starting positions, from which r²SCAN relaxed it. A reconstruction may have been missed, and no other thickness was tried.", "The values leave out spin–orbit coupling."], "structure": {"cell": {"a": 3.01, "c": 9.039}, "sites": [["Rh", "2g", 0, 0, 0.3342], ["Ir", "1a", 0, 0, 0], ["Ga", "1d", 0.5, 0.5, 0.5], ["Ga", "2h", 0.5, 0.5, 0.1695]], "relaxed_in": "r²SCAN", "starting_structure": "a calculated one from the Alexandria database", "slab": {"atoms": 24, "thickness_A": 18.1, "surface_cell": {"a": 4.26, "b": 4.26, "gamma": 90.0}}}, "values": {"surface_energy_J_per_m2": 1.51, "work_function_eV": 4.39, "tensile_surface_stress_averaged_over_directions_N_per_m": 2.4, "outer_atoms_move_out_from_slab_middle_A": {"Ga": -0.23}}, "ground_state": {"method": "r²SCAN", "program": "dft", "energy_above_hull_meV_per_atom": 2, "magnetic_order": "none"}, "notes_on_the_results": {"notes": ["The cut breaks 44.2 Rh–Ga (2.60 Å), 33.1 Ga–Ga (2.99 to 3.01 Å) and 11.0 Rh–Rh (3.00 Å) bonds per nm², for the two new faces together."]}, "run_times": {"this_property": ["The learned potential PET-OMat, first guess at the structure, which DFT may not use (6 atoms): 8 s on 4 vCPUs (AMD EPYC).", "The learned potential PET-OMat, screening and relaxations of candidate slabs, 3 runs (at most 112 atoms): from 28 s (1 face) to 3.8 min (14 faces) on 16 vCPUs (AMD EPYC), summing to 5.5 min.", "r²SCAN relaxation in a fixed cell, 3 runs (cell with vacuum): from 13 s (24 atoms, 81 k-points, 5 steps) to 88 s (30 atoms, 36 k-points, 4 steps) on 16 vCPUs, summing to 2.6 min.", "r²SCAN single point, 5 runs: from 6 s (12 atoms, 1,352 k-points) to 89 s (60 atoms, 81 k-points, cell with vacuum) on 16 vCPUs, summing to 3.5 min.", "r²SCAN single point (6 atoms, 2,790 k-points): 71 s on 4 vCPUs (Intel Xeon).", "Together these used 3.2 vCPU-hours.", "These runs were for 3 cuts of its faces together."]}}